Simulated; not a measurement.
{"formula": "SrCa14La", "space_group": "P4/mmm", "property": "electric field gradients and quadrupole couplings", "method": {"name": "r²SCAN", "program": "dft", "known_error": "In our tests on 74 crystals, none a known magnet or with a U, 83 quadrupole couplings lay typically 10% from the measured ones, but small ones can be far off, and in four salts with nearly degenerate d orbitals Fe's Mössbauer splittings were mostly 1.6 to 3 times too large."}, "notes": ["The gradients are for atoms at rest. Vzz is the tensor's principal value of largest size. A coupling is the size of eQVzz/h, for the isotope's tabulated quadrupole moment Q (Stone, IAEA, INDC(NDS)-0833, 2021). A site's number counts its element's sites in the structure's order.", "The remaining notes are on the crystal's structure and ground state.", "r²SCAN can give a metal moments that are too large, or that the real one lacks, and can choose the wrong order."], "caution": "Some of these results are doubtful; see the notes after them.", "values": {"sites": {"Sr": {"Vzz_1e21_V_per_m2": -1.02, "asymmetry": 0.3, "isotope": "87Sr", "quadrupole_coupling_size_MHz": 7.53, "highest_NQR_line_MHz": 1.25}, "Ca1": {"Vzz_1e21_V_per_m2": -0.12, "asymmetry": 0.43, "isotope": "43Ca", "quadrupole_coupling_size_MHz": 0.116, "highest_NQR_line_MHz": 0.024}, "Ca2": {"Vzz_1e21_V_per_m2": 0.18, "asymmetry": 0.6, "isotope": "43Ca", "quadrupole_coupling_size_MHz": 0.176, "highest_NQR_line_MHz": 0.036}, "Ca3": {"Vzz_1e21_V_per_m2": -0.94, "asymmetry": 0.68, "isotope": "43Ca", "quadrupole_coupling_size_MHz": 0.929, "highest_NQR_line_MHz": 0.189}, "Ca4": {"Vzz_1e21_V_per_m2": -1.29, "asymmetry": 0.17, "isotope": "43Ca", "quadrupole_coupling_size_MHz": 1.27, "highest_NQR_line_MHz": 0.272}, "Ca5": {"Vzz_1e21_V_per_m2": -0.43, "asymmetry": 0.39, "isotope": "43Ca", "quadrupole_coupling_size_MHz": 0.424, "highest_NQR_line_MHz": 0.09}, "La": {"Vzz_1e21_V_per_m2": -0.66, "asymmetry": 0.34, "Vzz_axis": "at right angles to c (towards a neighbouring Ca)", "isotope": "139La", "quadrupole_coupling_size_MHz": 3.3, "highest_NQR_line_MHz": 0.699}}}, "structure": {"cell": {"a": 7.893, "c": 11.253}, "sites": [["Sr", "1a", 0, 0, 0], ["Ca", "1b", 0, 0, 0.5], ["Ca", "1d", 0.5, 0.5, 0.5], ["Ca", "2e", 0, 0.5, 0.5], ["Ca", "2f", 0, 0.5, 0], ["Ca", "8r", 0.2546, 0.2546, 0.2515], ["La", "1c", 0.5, 0.5, 0]], "relaxed_in": "r²SCAN", "starting_structure": "a calculated one from the Alexandria database"}, "ground_state": {"method": "r²SCAN", "program": "dft", "energy_above_hull_meV_per_atom": 21, "magnetic_order": "antiferromagnetic", "kind_of_order_is_decided_in_this_method": false}, "notes_on_the_results": {"notes": ["At La, a coarser mesh of k-points changes the gradient by 18%.", "At Sr, Ca1, Ca2, Ca3, Ca4 and Ca5, a coarser mesh of k-points may change the gradient by up to a quarter, or by 0.04 × 10²¹ V/m² where it is small.", "The gradients are those of the magnetic state, whose order, uneven filling of the orbitals or slight distortion can give a site a gradient or an asymmetry that the structure's symmetry forbids. Where it makes a site's atoms differ, the largest is given. Vzz runs from −1.02 to −0.43 at Sr, from −0.12 to −0.04 at Ca1, from −0.94 to −0.04 at Ca3 and from −1.29 to +1.09 at Ca4. An NQR line leaves out the hyperfine field of that order, which would split it.", "The remaining notes are on the crystal's structure and ground state.", "The magnetic order is undecided, since the orders that were compared may have ended in different structures or states.", "In its magnetic order, a distortion shifts atoms by up to 0.06 Å, which is averaged out in the structure that is given."]}, "run_times": {"this_property": ["r²SCAN single point with electric field gradients, with its SCF unconverged (64 atoms, 40 k-points, spin-polarised): 27 min on 16 vCPUs (AMD EPYC).", "r²SCAN single point with electric field gradients, 2 runs (64 atoms, spin-polarised): 24 min (24 k-points) and 69 min (40 k-points) on 32 vCPUs.", "Together these used 57 vCPU-hours."]}}